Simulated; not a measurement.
{"fragment": "Si", "formula": "Si", "covered_by": "SiCl*, 8 in the cell, or 7.1 a nm²", "face": "Mo(110)", "about": "Part of a network of reactions for the thermal atomic layer deposition of Mo on itself. The slab was cut from the crystal at rev-vdW-DF2's lattice (a = 3.149 Å), and is 6.7 Å thick, with its lowest 50% of atoms held. In rev-vdW-DF2's tests of this slab with Cl, CO and an adatom, a finer k-mesh than the energies' moved an energy of adsorption by up to 0.03 eV (1.5%), a wider cell (where the site was the same) by 0.02 eV (0.8%), and more held layers by 0.02 eV (0.9%), where the percentages are of those energies' mean size. ", "method": "Plane-wave PAW DFT in our DFT code. rev-vdW-DF2 made the structures and vibrations, from starts that learned potentials proposed, and r²SCAN+rVV10, optB88-vdW and RPBE are single points on those structures. optB88-vdW is close kin to rev-vdW-DF2, so their agreement shows little. RPBE has no dispersion, so it binds large fragments too weakly, to the slab and to each other. A star marks what is adsorbed. Energies are electronic, with no zero-point energy unless they say so. PET-MAD ran with D3 dispersion. The slab is Mo64, with its lowest 32 atoms held, in a cell of 1.12 nm² by 25 Å, with a dipole correction. Its k-mesh is 2×2 shifted for structures and 3×3 for energies, which are extrapolated from a Gaussian smearing of 0.2 eV. Each energy had a search for lower electronic states. rev-vdW-DF2's also tested for a magnet, and the other methods have spin only where it found one. In a bond or a structure the slab's atoms are marked (s) and the layer's (l), and z is from the slab's highest atom under the layer alone. Atoms count as bonded within 1.22 times the sum of their covalent radii plus 0.1 Å, and hollows of different stacking aren't told apart. Wavenumbers are with the slab held still, so by the reduced mass the stretch of a bond to one of its atoms is too low, by up to about half where that atom is much the lighter. The layer is held still too, so the stretch of a heavy atom's bond to one of its light atoms can be several times too low. The layer's copies are spectators, and whatever the equation names is added to them. Every structure has that same count, which stay whole on the slab but are arranged anew, and its energy is taken against the layer alone, as its own search arranged it, which needn't be the lowest way. What is added can squeeze the spectators into the rest of a small cell, which can cost more than on a wide face at this coverage. Only a metal atom that is added, bare or in a complex, may bond to spectators, and not if one of its ligands is their like. Any other bond to one counts as another species, and so as another step. Whether such a layer would form, or last at a process's temperature, isn't tested here.", "the_layer_alone_in_rev-vdW-DF2": {"copies_by_their_bonds": {"Si to 4 Mo": 8}}, "known_errors": ["Against 9 binding energies of H, O and small molecules on Ru, Rh and Ir, derived from measurements, the mean absolute error was 0.33 eV (29% of the mean size) in rev-vdW-DF2, 0.49 (43%) in r²SCAN+rVV10, 0.33 (29%) in optB88-vdW and 0.29 (25%) in RPBE. In rev-vdW-DF2, all of them were too strong. RPBE's error is mostly that of NH₃ and two alkanes, which it binds too weakly or not at all. In rev-vdW-DF2, 7 differences between them of over 0.2 eV (0.61 on average) were 25% off, and 100% had the right sign. So rev-vdW-DF2 missed our pass mark (0.2 eV and 25%, with differences under 50% off and 85% right in sign). Trends between faces are barely tested. No measured case had a halogen, a precursor or a large ligand, or was on Mo or a compound.", "No measured case had B, Si, P, a bare cluster or a C–C scission, and the error in an energy of formation grows with each atom.", "That check is of clean faces. Among spectators only two values were checked, water's binding among O on Ru and CO's barrier to burning among O on Rh (with 0.44 of a layer, against the measured 0.5), and the mean absolute error was 0.18 eV (20% of the mean size) in rev-vdW-DF2, 0.33 (37%) in r²SCAN+rVV10, 0.18 (21%) in optB88-vdW and 0.27 (30%) in RPBE. These are too few for a pass.", "A lower arrangement may exist. A fragment that is no step's reactant has seldom had such a start.", "Of 161 random states and tops on covered faces, a search twice as long from another seed found one lower by over 0.1 eV for 29 (18%), by 1.12 eV at most, and only a higher one for 25. It found one for 1 of the 2 that had none.", "In 14 random cases with no spin in the narrower cells, VASP's r²SCAN+rVV10 gave the saddles' heights over their two ends within 0.008 eV of this program's on average (1.0% of their mean size), and 0.04 eV at worst."], "search": "The learned potential PET-MAD relaxed 56 starts, and then 32 changes to the lowest. One more had DFT's state on the clean face, held while the spectators settled. Some were set aside, as a spectator broke up (35 starts); it bonded to a spectator (17 starts). Another learned potential relaxed the lowest again. DFT relaxed 3 of the proposed structures.", "reaction": "SiH4(g) → Si* + 2 H2(g)", "its_energy_eV": {"covered": {"rev-vdW-DF2": 0.05, "r²SCAN+rVV10": 0.1, "optB88-vdW": 0.3, "RPBE": 0.6, "range": "0.55 eV, 210% of their mean size (0.25 eV without RPBE)", "signs": "agree"}, "clean": {"rev-vdW-DF2": -1.16, "r²SCAN+rVV10": -1.19, "optB88-vdW": -1.05, "RPBE": -0.89}}, "rise_from_the_clean_face_eV": {"rev-vdW-DF2": 1.2, "r²SCAN+rVV10": 1.29, "optB88-vdW": 1.35, "RPBE": 1.49, "range": "0.29 eV, 22% of their mean size (0.15 eV without RPBE)", "signs": "agree"}, "in_rev-vdW-DF2": {"bonded": "Si to 4 Mo", "bonded_on_the_clean_face": "Si to 4 Mo", "bonds_to_the_slab_Å": {"Si1–Mo(s)": [2.49, 2.51, 2.71, 3.08]}, "bader_charge_e": -0.07, "work_function_eV": {"the_layer_alone": 5.35, "with_it": 5.31}, "wavenumbers_cm-1": "94 216 279", "to_the_nearest_spectators_Å": ["Si1–Si(l) 3.04", "Si1–Si(l) 3.14", "Si1–Si(l) 3.65"], "structure_Å": "Si1 0.00 0.00 1.85; Mo(s) -1.09 -1.12 -0.09; Mo(s) -2.01 1.41 0.00; Mo(s) 1.59 -1.12 -0.04; Mo(s) 0.70 1.43 -0.09; Si(l) 1.56 2.61 1.85; Si(l) -2.24 -2.20 1.81; Si(l) 3.08 -1.96 1.87"}, "run_times": ["a search for a fragment's layers with the learned potential PET-MAD (96 atoms): 3,841 s on 16 vCPUs (AMD EPYC).", "anneals by molecular dynamics, and relaxations with a learned potential, and not DFT (80 atoms): 111 s on one shared H100.", "relaxations with a learned potential, and not DFT, 2 runs (80 to 81 atoms): 1 to 2 s each on one shared H100.", "rev-vdW-DF2 relaxation of a slab in our DFT code, 7 runs (80 to 81 atoms): 42 to 218 s each on 16 vCPUs (AMD EPYC).", "rev-vdW-DF2 single point on a slab in our DFT code, with a search for lower electronic states, 3 runs (80 to 81 atoms): 27 to 315 s each on 16 vCPUs (AMD EPYC).", "a search for a fragment's poses with the learned potential PET-MAD (65 atoms): 43 s on 16 vCPUs (AMD EPYC).", "a search for a fragment's poses among spectators with the learned potential PET-MAD (81 atoms): 242 s on 16 vCPUs (Intel Xeon).", "a search for spectators' places around a held fragment with the learned potential PET-MAD (81 atoms): 126 s on 16 vCPUs (Intel Xeon).", "r²SCAN+rVV10 single point on a slab in our DFT code, with a search for lower electronic states, 2 runs (80 to 81 atoms): 116 to 239 s each on 16 vCPUs (AMD EPYC, Intel Xeon).", "optB88-vdW single point on a slab in our DFT code, with a search for lower electronic states, 2 runs (80 to 81 atoms): 50 to 62 s each on 16 vCPUs (AMD EPYC).", "RPBE single point on a slab in our DFT code, with a search for lower electronic states, 2 runs (80 to 81 atoms): 42 to 50 s each on 16 vCPUs (AMD EPYC).", "rev-vdW-DF2 force constants of an adsorbate by finite differences in our DFT code (81 atoms): 236 s on 16 vCPUs (Intel Xeon)."]}